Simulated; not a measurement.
{"formula": "Sr8AsP3Cl4", "space_group": "R-3m", "property": "orbital make-up of the electronic states", "method": {"name": "r²SCAN+rVV10, with Löwdin's projections of the states", "program": "our DFT code", "known_error": "In our tests on 61 crystals, our DFT code and VASP agreed within 0.05 eV on a centre and 1 point on a share nine times in ten, but another choice of orbitals often changes a share by 10 to 60% of itself, and typically moves a centre by 0.1 eV, or by 0.3 for an early metal's d and 0.7 for a metal's p."}, "notes": ["Our DFT code projects the states on free atoms' orbitals, made orthogonal by Löwdin's method, and our own script averages over energy, so counts and shares are approximate.", "A shell's centre is the mean energy of the middle 80% of its filled states, over all its element's atoms, and its marks are the means around their 10% and 90% points. Its count includes its share of the bonds, so a formally empty shell has one too.", "Energies are from the valence-band top, and states are counted down to −17 eV. A shell may have gaps between its marks, so its centre is a mean and needn't be a level. Weight in a distant band can pull a mark far out, and the centre too.", "The shares of the highest filled and the lowest empty state are means over any states that are degenerate with them. Those within 0.3 eV can differ, since a flatter band nearby can outweigh that state.", "The rest of the states lies in shells that aren't named, such as most elements' outer s, or in no orbital, as between the atoms. Most metals' empty p shells aren't projected on, so their neighbours' counts and shares take in part of that weight.", "The empty d shell of Sr is projected on for the shares, and not for the counts.", "The d shell of Sr is wide enough to take in part of the neighbours' states, so its weight in the filled states can be too high.", "The remaining notes are on the crystal's structure and ground state.", "The gap in r²SCAN+rVV10 is typically 20 to 30% too narrow, by our tests."], "structure": {"cell": {"a": 8.86, "c": 21.034}, "sites": [["Sr", "6c", 0, 0, 0.2595], ["Sr", "18h", 0.165, 0.835, 0.5925], ["As", "3a", 0, 0, 0], ["P", "9e", 0.5, 0, 0], ["Cl", "3b", 0, 0, 0.5], ["Cl", "9d", 0.5, 0, 0.5]], "relaxed_in": "r²SCAN+rVV10", "starting_structure": "a calculated one from the Alexandria database"}, "values": {"filled_shells": {"As 4s": {"electrons_per_atom": 1.7, "centre_eV": -8.73, "lower_mark_eV": -8.8, "upper_mark_eV": -8.5}, "As 4p": {"electrons_per_atom": 5.0, "centre_eV": -0.59, "lower_mark_eV": -1.2, "upper_mark_eV": -0.1}, "P 3p": {"electrons_per_atom": 5.0, "centre_eV": -0.67, "lower_mark_eV": -1.3, "upper_mark_eV": -0.2}, "Cl 3p": {"electrons_per_atom": 5.8, "centre_eV": -5.03, "lower_mark_eV": -5.4, "upper_mark_eV": -4.8}}, "shares_within_0.3_eV_of_the_valence_band_top_percent": {"P 3p": 50, "Sr 4d": 27, "As 4p": 21, "Cl 3p": 1, "the rest": 2}, "shares_within_0.3_eV_of_the_conduction_band_bottom_percent": {"Sr 4d": 94, "P 3p": 1, "Cl 3p": 1, "the rest": 4}, "shares_of_the_highest_filled_state_percent": {"P 3p": 36, "As 4p": 35, "Sr 4d": 26, "Cl 3p": 2, "the rest": 1}, "shares_of_the_lowest_empty_state_percent": {"Sr 4d": 96, "the rest": 4}}, "ground_state": {"method": "r²SCAN+rVV10", "program": "our DFT code", "energy_above_hull_meV_per_atom": 16, "magnetic_order": "none"}, "run_times": {"this_property": ["Our DFT code, r²SCAN+rVV10 single point with density of states, 2 runs (16 atoms, 4×4×4 k-mesh, 8×8×8 k-mesh for the density of states): 22 to 24 s each on 16 vCPUs (AMD EPYC).", "Of these, the runs added for the analysis of the shells (methods run: r²SCAN+rVV10) used 5.9 vCPU-minutes.", "Of these, the runs added for the analysis of the band edges (methods run: r²SCAN+rVV10) used 6.4 vCPU-minutes.", "A calculation may also rest on runs that weren't added for it."]}}